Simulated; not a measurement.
{"formula": "EuGd4N5", "space_group": "I4/mmm", "property": "magnetic ground state among collinear orders", "method": {"name": "r²SCAN", "program": "dft", "known_error": "On compounds whose moments are Eu's in our tests, it told rightly whether a magnet has a net moment or is an antiferromagnet in 40 of 65, gave a net moment to 25 of the 51 antiferromagnets, and gave moments to all 6 that have no magnetic order. Its competing phases and elements may have used any of our builds. Put on one zero, their energies agreed within 0.13 meV per atom in nine of ten, but about one magnetic run in fifty ended in another state."}, "notes": ["The moments are spins alone, and a site's is that within a sphere whose radius is about 0.4 of its atom's shortest bond.", "A label such as Gd1 counts that element's sites, in the structure's order.", "The polarisation is averaged over about 0.1 eV.", "Eu's filled 4f levels lie too high, and can add states of one spin at the Fermi level, so the polarisation may be far too large.", "r²SCAN puts Eu's filled 4f levels too high, which narrows the gap of a compound of divalent Eu or closes it, and its volume can be 5% too small. It also binds trivalent Eu too weakly, by about 0.6 eV for each Eu atom beyond its usual error, in our test against measurement.", "r²SCAN can give a metal moments that are too large, or that the real one lacks, and can choose the wrong order."], "caution": "Some of these results are doubtful; see the notes after them.", "structure": {"cell": {"a": 3.529, "c": 24.866}, "sites": [["Eu", "2a", 0, 0, 0], ["Gd", "4e", 0, 0, 0.2001], ["Gd", "4e", 0, 0, 0.3996], ["N", "2b", 0, 0, 0.5], ["N", "4e", 0, 0, 0.1014], ["N", "4e", 0, 0, 0.3]], "relaxed_in": "r²SCAN", "starting_structure": "a calculated one, made by putting other elements into a structure from the Materials Project or the Crystallography Open Database and relaxing it with the learned potential PET-OMat"}, "values": {"magnetic_order": "ferromagnetic", "kind_of_order_is_decided_in_this_method": true, "net_moment_μB_per_formula_unit": 34.0, "magnetisation_T": 2.56, "site_moments_μB": {"Eu": 6.2, "Gd1": 6.92, "Gd2": 6.93, "N1": -0.32, "N2": -0.19, "N3": -0.16}, "spin_polarisation_at_fermi_level_percent": 100, "whole_band_gap_of_the_insulating_spin_eV": 1.36, "list_of_orders": [{"order": "parallel spins", "energy_meV_per_magnetic_atom": 0}, {"order": "spins opposed in none of the Gd1–Gd2 pairs at 3.52 Å, half of the Gd1–Gd1 pairs at 3.52 Å, all of the Gd1–Gd2 pairs at 4.96 Å, none of the Eu–Gd1 pairs at 4.97 Å and none of the Eu–Eu pairs at 4.99 Å", "energy_meV_per_magnetic_atom": 4.5}, {"order": "spins opposed in half of the Gd1–Gd2 pairs at 3.52 Å, half of the Gd1–Gd1 pairs at 3.52 Å, half of the Gd1–Gd2 pairs at 4.96 Å, half of the Eu–Gd1 pairs at 4.97 Å and none of the Eu–Eu pairs at 4.99 Å", "energy_meV_per_magnetic_atom": 7.4}, {"order": "Eu opposed to Gd (spins opposed in none of the Gd1–Gd2 pairs at 3.52 Å, none of the Gd1–Gd1 pairs at 3.52 Å, none of the Gd1–Gd2 pairs at 4.96 Å, all of the Eu–Gd1 pairs at 4.97 Å and none of the Eu–Eu pairs at 4.99 Å)", "energy_meV_per_magnetic_atom": 22}, {"order": "spins opposed in half of the Gd1–Gd2 pairs at 3.52 Å, half of the Gd1–Gd1 pairs at 3.52 Å, all of the Gd1–Gd2 pairs at 4.96 Å, all of the Eu–Gd1 pairs at 4.97 Å and all of the Eu–Eu pairs at 4.99 Å", "energy_meV_per_magnetic_atom": 27}]}, "ground_state": {"method": "r²SCAN", "program": "dft", "energy_above_hull_meV_per_atom": 3}, "notes_on_the_results": {"notes": ["By their coarse meshes of k-points, the list's energies can be several meV off.", "Its Eu has a moment of about 6 μB, which marks it as trivalent, or nearly so. The real trivalent ion has no moment in its ground state, since its orbital moment, which is left out here, cancels its spin. r²SCAN also puts its one empty majority-spin 4f level at or just above the Fermi level, which closes any real gap or makes it far too narrow.", "The pairs that N bridges at over 140° are Gd–N–Gd at 4.96 Å (180°) and 4.99 Å (179 to 180°); Eu–N–Gd at 4.97 Å (180°); and Eu–N–Eu at 4.99 Å (180°).", "This is the lowest state found from 24 collinear starts. The list's distances and energies, per Eu or Gd atom, are from rougher runs with fewer k-points, on the structure relaxed from parallel spins. With the full k-points, and relaxed only where that promised a gain, the best other state lies 4.2 meV per Eu or Gd atom higher. The list leaves out further states, from +9.9 up.", "It is a half-metal, with its gap in the minority spin."]}}